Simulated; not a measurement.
{"formula": "WSe2", "space_group": "P6_3/mmc", "property": "point defect", "of": {"defect": "H on Se's site"}, "method": {"name": "HSE06 supercell at one k-point, with the atoms relaxed from where r²SCAN+rVV10 left them after a search in PBEsol, and corrected for its size, with r²SCAN+rVV10's changes of energy in a larger supercell of 114 atoms", "program": "VASP 6.6.1, with our DFT code for the band gap and the permittivities, and pydefect 0.10.1 for the correction", "known_error": "This sort of defect wasn't checked systematically, but donors' levels deeper than 0.1 eV were 0.3 eV from measured ones on average, and anion vacancies' 0.5 eV; those tests had no larger supercell and no relaxation in the hybrid. This method failed a later check on impurities of many sorts, though it would have passed without the cases in Ge. It missed 11 of 52 measured levels, and we allowed at most a fifth. With each missed one put at a band edge, it was off by 17% of the gap on average, and a guess of mid-gap by 24%. That leaves out 54 more, which it hadn't settled or hadn't been run for. Of the 33 in hosts other than Ge it missed 2, and was off by 9%, against that guess's 24%."}, "notes": ["Charges from +1 to −1 were calculated, in a supercell of 54 atoms whose images lie 9.9 Å apart. There, at one mean-value k-point, away from Γ, VASP relaxed eleven defect structures with PBEsol, and then, with r²SCAN+rVV10, the best at each charge that the defect held. A relaxation stops, often at its first step in the second functional, once it is predicted to gain under 4 meV more in the first or 8 meV in the second, and that gain is counted. One that runs out of steps may have up to 50 meV left. The size correction (after Kumagai and Oba) uses a static permittivity of 6.4 to 14.6 by axis.", "Only the nearest neighbours are listed, so longer bonds may be left out.", "The remaining notes are on the crystal's structure and ground state.", "The gap in r²SCAN+rVV10 is typically 20 to 30% too narrow, by our tests."], "caution": "Some of these results are doubtful; see the notes after them.", "values": {"host_band_gap_eV": 1.52, "stable_charges": [1, 0, -1], "transition_levels": [{"charges": "+1/0", "above_valence_band_eV": 0.41, "below_conduction_band_eV": 1.11}, {"charges": "0/-1", "above_valence_band_eV": 1.08, "below_conduction_band_eV": 0.44}], "capture_of_a_carrier": {"charge_before": -1, "captures": "hole", "zero_phonon_line_eV": 1.08, "relaxation_energy_eV": 0.25, "mean_phonon_energy_meV": 57, "huang_rhys_factor": null, "classical_barrier_to_nonradiative_capture_eV": 0.68, "emission_peak_if_radiative_eV": 0.83, "emission_width_at_300_K_eV": 0.32}}, "structure": {"cell": {"a": 3.3, "c": 13.149}, "sites": [["W", "2c", "1/3", "2/3", 0.25], ["Se", "4f", "1/3", "2/3", 0.6233]], "relaxed_in": "r²SCAN+rVV10", "starting_structure": "a measured one from the Crystallography Open Database"}, "ground_state": {"method": "r²SCAN+rVV10", "program": "our DFT code", "energy_above_hull_meV_per_atom": 0, "magnetic_order": "none"}, "notes_on_the_results": {"notes": ["VASP then relaxed the perfect cell and three of the defect's structures in HSE06, on the same lattice but without dispersion forces. The perfect cell's atoms moved by up to 0.02 Å, which gained 0.13 eV, and the defect's structures were given the same moves beforehand. The valence-band top is the perfect cell's highest level, moved by r²SCAN's step from its k-point to the true top. The gap of 1.52 eV is HSE06's by our DFT code on r²SCAN's structure, plus the 0.02 eV by which relaxing widened it at the cell's k-point. These values leave out spin–orbit coupling, which narrows the ground state's gap by 0.08 eV.", "With r²SCAN+rVV10, VASP also relaxed the states that are stable or nearly so in a larger supercell, of 114 atoms whose images lie 14.4 Å apart, and corrected them likewise. That changed their energies by −0.12 eV at +1, −0.07 eV at 0 and −0.12 eV at −1. HSE06 wasn't run in that cell, and its energies at those charges are given the same changes.", "As the Fermi level rises through the gap, the defect's charge goes from +1 to 0, then −1. (+1/0) lies 0.41 eV above the valence-band top and 1.11 eV below the conduction-band bottom. (0/−1) lies 1.08 eV above the valence-band top and 0.44 eV below the conduction-band bottom.", "Counting from the valence-band top, the study from r²SCAN+rVV10's energies, in HSE06's gap of 1.50 eV on r²SCAN's structure, has (+1/0) at 0.44 eV; (0/−1) at 1.01 eV.", "At a charge of +1, it has 3 W at 2.06 Å, where Se had 3 W at 2.52 Å, and lies 0.7 Å off the site. At a charge of 0, with one unpaired electron and 57% of the atoms' spin on one W, it has 3 W at 2.01 to 2.11 Å, where Se had 3 W at 2.52 Å, and lies 0.7 Å off the site. At a charge of −1, it has 3 W at 1.81 to 2.39 Å, where Se had 3 W at 2.52 Å, and lies 0.8 Å off the site.", "The defect's own relaxation in HSE06 gained 0.00 eV at +1, 0.02 eV at 0 and 0.01 eV at −1.", "At a charge of −1 the defect can capture a hole from the valence-band top, which frees 1.08 eV. The atoms then move, by 2.7 amu^½ Å in mass-weighted distance, and give 0.25 eV to phonons, so the emission peaks at 0.83 eV. By the forces that set off that motion, the phonons' mean energy is 57 meV, and so the Huang–Rhys factor is 4.4. That makes the band 0.28 eV wide at half its height in the cold, and 0.32 eV at 300 K. The two states' parabolas cross 0.68 eV up, which is the classical barrier to capture without light. Any error in HSE06's gap passes into these energies. Stiff modes rule the phonons' mean energy, and far softer ones the atoms' motion, so that Huang–Rhys factor can't be trusted. In our one test, HSE06 put the emission of C in GaN 0.6 eV too low.", "In r²SCAN another spin lay about as low at a charge of −1. The hybrid wasn't run with that spin, so such a charge may be more stable than it seems here.", "The functionals r²SCAN+rVV10, HSE06 and DD-RSH-CAM agree that this defect can turn positive (a donor level) or negative (an acceptor level), and that it is stable at a charge of +1, 0 and −1. A level counts here however deep it is, and needn't dope the crystal. Of the levels that can be compared, (0/−1) differs most: r²SCAN+rVV10, HSE06 and DD-RSH-CAM put it 67%, 71% and 72% of the way up their gaps, and differ by 5% of the gap. These results aren't independent: each hybrid starts from r²SCAN+rVV10's structures and spins and tries no other charge, and r²SCAN+rVV10 takes HSE06's band edges.", "Across a series of dopants on Se's site in this crystal, r²SCAN+rVV10 and HSE06 mostly agree on the trend of the levels that both give as values. Among 6 dopants, 19 pairs of those levels have the same charges and lie at least 5% of the gap apart in some functional, and both put 18 of these pairs in the same order. That leaves out any level that one of them doesn't settle, on which they may agree less. On whether a dopant can turn positive, negative, both or neither anywhere in the gap, they agree for 8 of the 8 whose stable charges both give. DD-RSH-CAM has too few of those levels to be compared."]}, "run_times": {"this_property": ["Our DFT code, r²SCAN single point, 2 runs (6 atoms): 4 s (363 k-points) and 6 s (98 k-points) on 4 vCPUs.", "Our DFT code, r²SCAN single point with band energies, 3 runs (6 atoms): from 4 s (98 k-points, bands at 27 k-points) to 15 s (243 k-points, bands at 4 k-points) on 4 vCPUs, summing to 28 s.", "Our DFT code, HSE06 single point with band energies (6 atoms, 128 k-points, bands at 3 k-points): 21 s on 16 vCPUs (AMD EPYC).", "Our DFT code, r²SCAN DFPT Γ-point phonons, permittivity and Born charges with their ground state (6 atoms, 128 k-points, further k-points of its own for the field's response): 44 s on 4 vCPUs (AMD EPYC 9R45).", "pydefect, finite-size charge corrections, 16 runs: 2 to 3 s each on 4 vCPUs (AMD EPYC), summing to 46 s.", "Its runs, timed or not, include those on the perfect crystal, and the semilocal search for the defect's structures."]}}